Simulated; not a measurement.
{"formula": "C18H8CuF4N2O4", "space_group": "P-1", "property": "band gap and magnetic moments under pressure", "method": {"name": "r²SCAN+rVV10, from cells of slightly less and more volume with the shape and atoms relaxed, at 0 K", "program": "dft", "known_error": "In our tests of r²SCAN on nine mostly stiff crystals without moments, the gap's dE/d ln V was on average 1.0 eV from the measured one and its dE/dP 7 meV per GPa, though a soft crystal's error per GPa can be many times that, and those tests say nothing of a magnet's slopes."}, "notes": ["Its molecules, chains or layers are only weakly bound to one another, so the modulus, and any slope per GPa, is rough.", "The remaining notes are on the crystal's structure and ground state.", "Without a U, the gap in r²SCAN+rVV10 of a compound with moments on an open d shell can be several times too narrow.", "r²SCAN+rVV10 can choose the wrong magnetic order, or give one to a crystal that really has none."], "caution": "Some of these results are doubtful; see the notes after them.", "structure": {"cell": {"a": 8.202, "b": 9.501, "c": 10.8, "alpha": 75.43, "beta": 68.75, "gamma": 75.1}, "sites": [["N", "2i", 0.0729, 0.2607, 0.0313], ["N", "2i", 0.1062, 0.3279, 0.7762], ["H", "2i", 0.0363, 0.8638, 0.7846], ["H", "2i", 0.035, 0.2959, 0.6231], ["H", "2i", 0.0969, 0.242, 0.3371], ["H", "2i", 0.2039, 0.4828, 0.4483], ["H", "2i", 0.2999, 0.424, 0.204], ["H", "2i", 0.3503, 0.4981, 0.9595], ["H", "2i", 0.3619, 0.5629, 0.7587], ["H", "2i", 0.3676, 0.6181, 0.5195], ["Cu", "2i", 0.0291, 0.8114, 0.0756], ["C", "2i", 0.0471, 0.2185, 0.1633], ["C", "2i", 0.1249, 0.2761, 0.2295], ["C", "2i", 0.1093, 0.3577, 0.6478], ["C", "2i", 0.179, 0.3606, 0.9593], ["C", "2i", 0.1957, 0.4, 0.8156], ["C", "2i", 0.2363, 0.3767, 0.1564], ["C", "2i", 0.2025, 0.4611, 0.5521], ["C", "2i", 0.2649, 0.4192, 0.0186], ["C", "2i", 0.2649, 0.7848, 0.2273], ["C", "2i", 0.2534, 0.9188, 0.4057], ["C", "2i", 0.2924, 0.5052, 0.725], ["C", "2i", 0.2945, 0.5361, 0.5921], ["C", "2i", 0.3152, 0.8681, 0.8628], ["C", "2i", 0.3054, 0.0209, 0.4485], ["C", "2i", 0.3405, 0.8787, 0.2805], ["C", "2i", 0.4568, 0.9514, 0.7644], ["C", "2i", 0.4456, 0.0885, 0.361], ["C", "2i", 0.4882, 0.9416, 0.2006], ["O", "2i", 0.1376, 0.864, 0.185], ["O", "2i", 0.1661, 0.9451, 0.9213], ["O", "2i", 0.3251, 0.6521, 0.2305], ["O", "2i", 0.3513, 0.7319, 0.883], ["F", "2i", 0.1119, 0.8594, 0.4893], ["F", "2i", 0.2191, 0.0544, 0.5718], ["F", "2i", 0.4246, 0.0978, 0.9203], ["F", "2i", 0.5131, 0.8065, 0.5989]], "relaxed_in": "r²SCAN+rVV10", "starting_structure": "a measured one from the Crystallography Open Database"}, "values": {"gap_slope_with_pressure_meV_per_GPa": 0.8, "gap_slope_with_log_volume_eV": -0.01, "least_direct_gap_slope_with_log_volume_eV": 0.01, "log_moment_slope_with_log_volume": null, "hydrostatic_bulk_modulus_GPa": 15.1}, "ground_state": {"method": "r²SCAN+rVV10", "program": "dft", "energy_above_hull_meV_per_atom": 303, "band_gap_eV": 1.76, "magnetic_order": "ferromagnetic", "kind_of_order_is_decided_in_this_method": false}, "notes_on_the_results": {"notes": ["With 2% less and more volume (steps of 0.02 in ln V), and the shape and atoms relaxed, in the same magnetic order, the pressure changes by +0.34 and −0.27 GPa, which is a bulk modulus of 15.1 GPa. Each 1% of volume changes a by 0.05%, b by 0.16% and c by 0.76%, and the angles too.", "The r²SCAN+rVV10 gap changes by 0 meV when squeezed and by 0 meV when stretched, so dE/d ln V is −0.01 eV and dE/dP is 0.8 meV per GPa.", "The least direct gap changes by −1 meV when squeezed and by 0 meV when stretched, so its dE/d ln V is 0.01 eV and its dE/dP is −0.8 meV per GPa.", "The moments are too weak for a slope, at 0.033 μB per atom. From the squeezed cell to the stretched one, the integral of the spin density's size is 0.033, 0.033 and 0.033 μB per atom.", "A slope of under 1 eV in the volume is within the method's error, so even its sign is unsure.", "The remaining notes are on the crystal's structure and ground state.", "Its volume ends 6% smaller than in the measured structure from which it began. The calculation leaves out thermal and zero-point expansion.", "The magnetic order is undecided, since the lowest states are too close to rank with confidence.", "The gap depends on the order: in r²SCAN+rVV10 and on the same k-points, another state, with opposed spins and no net moment, has a gap that is 0.07 eV wider."]}, "run_times": {"this_property": ["r²SCAN+rVV10 relaxation in a fixed cell, 11 runs (74 atoms, 60 k-points, spin-polarised): from 83 s (1 step) to 7.3 min (9 steps) on 16 vCPUs, summing to 42 min.", "r²SCAN+rVV10 single point with band energies, 3 runs (74 atoms, 60 k-points, bands at 38 k-points, spin-polarised): 67 to 81 s each on 16 vCPUs, summing to 3.6 min.", "Together these used 12 vCPU-hours."]}}